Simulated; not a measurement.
{"formula": "Y2CoPdGe4", "space_group": "Amm2", "property": "optical response and colour of a metal", "method": {"name": "r²SCAN", "program": "dft", "known_error": "In our tests on 21 metals, its reflectance near 633 nm missed the measured one by 4 percentage points in the median, but by 19 to 28 in copper, TiN and AuAl₂, and in an earlier test by 38 in VN."}, "notes": ["The spectrum is that of independent particles, without local fields or spin–orbit coupling. The free electrons' damping isn't calculated, but taken as 0.1 eV. The transitions between bands are smeared by 0.1 eV, and their lifetimes, which would smooth peaks and dips, are left out.", "A reflectance is a flat surface's at normal incidence, and the colour is that of its mirror reflection in daylight. They and ε are means over polarisations. The film is free-standing and has that mean ε, and the sunlight is AM1.5G. The sphere is far smaller than the wavelength, and a value for a range is a mean over photon energy.", "The lowest plasmon is taken as the first energy at which ε₁ rises through zero with an ε₂ under 2, or under 5 if that zero is sharp. The strongest peak of energy loss can lie far higher. Over 8 eV ε₁ often grazes zero, so the plasmon can be many eV wide, and another zero could have counted. Its energy hasn't been tested against measurement.", "The remaining notes are on the crystal's structure and ground state.", "r²SCAN puts the magnetic metals Cr, Fe and Co too low in energy beside many of their compounds, so one that has been made can seem unstable, most of all where that element is among its competing phases."], "values": {"unscreened_plasma_energy_of_free_electrons_eV": 4.5, "least_unscreened_plasma_energy_over_polarisations_eV": 2.79, "polarisation_of_plasmon_and_onset": "along a", "lowest_plasmon_eV": 15.68, "interband_onset_eV": null, "reflectance_percent": {"450 nm": 47, "550 nm": 45, "633 nm": 45, "650 nm": 46}, "permittivity_at_633_nm": {"ε1": 3.2, "ε2": 13}, "interband_ε2": {"0.5 eV": 35, "0.75 eV": 36, "1 eV": 29, "1.25 eV": 23, "1.5 eV": 16, "2 eV": 13, "3 eV": 14, "5 eV": 9.6}, "colour_CIELAB": {"L*": 73, "a*": 0, "b*": -2, "C*": 2}, "sunlight_absorbed_by_an_opaque_piece_percent": 45, "daylight_through_a_10_nm_film_percent": 29, "width_of_hyperbolic_range_eV": 0.0, "absorption_of_a_small_sphere_in_water_um2_per_um3": {"400 to 700 nm": 15, "700 to 1350 nm": 7.3}, "mean_interband_ε2_from_800_to_2500_nm": 28}, "structure": {"cell": {"a": 4.249, "b": 4.144, "c": 16.777}, "sites": [["Y", "2a", 0, 0, 0], ["Y", "2b", 0.5, 0, 0.2137], ["Co", "2a", 0, 0, 0.7874], ["Pd", "2b", 0.5, 0, 0.4307], ["Ge", "2a", 0, 0, 0.3511], ["Ge", "2a", 0, 0, 0.6525], ["Ge", "2b", 0.5, 0, 0.5737], ["Ge", "2b", 0.5, 0, 0.847]], "relaxed_in": "r²SCAN", "starting_structure": "a calculated one from the Open Quantum Materials Database"}, "ground_state": {"method": "r²SCAN", "program": "dft", "energy_above_hull_meV_per_atom": 30, "magnetic_order": "none"}, "notes_on_the_results": {"notes": ["The free electrons' plasma energy is 4.50 eV (5.2 along a, 5.1 along b and 2.8 along c). The plasmon is given for light polarised along a, where the crystal conducts best. That polarisation's ε₁ first rises through zero at 2.16 eV, but with an ε₂ of 12 that is too damped to count as a plasmon. The lowest zero that is sharp, or has little loss, is the plasmon at 15.68 eV.", "Up to 8 eV, the mean ε₂ of the transitions between bands has a local peak of 16 at 2.4 eV. For light polarised along a, the ε₂ of the transitions between bands is already over 1 at 0.3 eV, the lowest energy that is looked at, so no onset is given. A clear window, in which it stays under 1 just above the plasmon, is looked for only where the plasmon lies under 5 eV.", "At 633 nm, by axis, ε is −4.4 + 12i along a, 5.6 + 9.4i along b and 8.5 + 18i along c. Depending on the polarisation, it reflects 54% along a, 35% along b and 47% along c, a contrast of 19 points.", "The absorption of a small sphere of it in water has no strong, clear peak between 0.5 and 5 eV, but rises to 52 μm² per μm³ by 5 eV. The sphere's plasmon needs ε₁ near −3.5 and a small ε₂.", "From 2.51 eV to 3.85 eV, ε₁ is negative for one polarisation and positive for another, and that is the widest of several such stretches. But to count as hyperbolic it has to be larger in size than ε₂ in both, and no such range is 0.05 eV wide. Within that stretch it comes nearest at 3.64 eV, where ε is −0.02 + 11i along a, 2.1 + 11i along b and −1.3 + 12i along c."]}, "run_times": {"this_property": ["r²SCAN single point with independent-particle optics (8 atoms, 450 k-points, 225-point k-mesh for the optics, 122 bands, k·p interpolation between the k-points): 1.9 min on 4 vCPUs (AMD EPYC)."]}}